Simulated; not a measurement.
{"formula": "Y2NiPdO6", "space_group": "P2_1/c", "property": "altermagnetism and spin splitting", "method": {"name": "r²SCAN+U (U = 2.4 eV on Ni)", "program": "dft", "known_error": "Its classing of a given order agreed with a second analysis for all 137 antiferromagnets in our tests, so it is as sure as the calculated order and structure."}, "notes": ["The remaining notes are on the crystal's structure and ground state.", "In our tests on oxides of divalent Mn or Ni, the gap in r²SCAN with a U was mostly too narrow, by up to 1.8 eV.", "r²SCAN+U can choose the wrong magnetic order, or give one to a crystal that really has none."], "structure": {"cell": {"a": 5.266, "b": 5.668, "c": 9.22, "beta": 124.71}, "sites": [["Y", "4e", 0.2261, 0.0774, 0.7492], ["Ni", "2a", 0, 0, 0], ["Pd", "2d", 0.5, 0, 0.5], ["O", "4e", 0.1304, 0.1909, 0.442], ["O", "4e", 0.2568, 0.6972, 0.4399], ["O", "4e", 0.371, 0.044, 0.2512]], "relaxed_in": "r²SCAN+U (U = 2.4 eV on Ni)", "starting_structure": "a calculated one from the Alexandria database"}, "values": {"is_altermagnet": false, "largest_spin_moment_within_a_sphere_μB": 1.63, "best_other_order_less_best_altermagnet_meV_per_magnetic_atom": -6.2}, "ground_state": {"method": "r²SCAN+U", "program": "dft", "energy_above_hull_meV_per_atom": 4, "magnetic_order": "antiferromagnetic"}, "notes_on_the_results": {"notes": ["In the calculated order, spins are opposed in all of the Ni–Ni pairs at 5.27 Å and in half at 5.42 Å. The real crystal's pattern can be another.", "It isn't an altermagnet, since a translation takes one spin's atoms to the other's, which makes the two spins' bands the same at every k-point. Of the orders that were searched, the best altermagnet lies 6.2 meV per Ni higher. That compares the best order of each sort on the structure and k-points of the search's rougher runs, and so leaves out what each gains by relaxing."]}}